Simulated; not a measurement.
{"formula": "Ba4BiSbO", "space_group": "I4mm", "property": "infrared spectrum", "method": {"name": "r²SCAN+rVV10, from the harmonic vibrations at Γ and the Born charges, with the response to a field in r²SCAN", "program": "dft", "known_error": "In our tests of r²SCAN on 200 measured infrared and Raman lines of 41 crystals, half of the frequencies were within 1.6% and nine in ten within 7%, soft ones worst, but no intensity was compared with a measurement."}, "notes": ["By symmetry, the optical modes are B1, seen in Raman spectra alone; and 5A1 + 6E, seen in both Raman and infrared spectra.", "Only a few kinds of bond are examined in naming a mode's motion, so it may also stretch others.", "The lines are at their harmonic, transverse frequencies. Stability away from Γ wasn't calculated. Intensities are areas, averaged over directions and for a mole of the formula as it's written. A relative one has the largest as 100, and is null where symmetry forbids the line. Brackets give the direction of the field that is absorbed. Only the main shares of the kinetic energy are given.", "The remaining notes are on the crystal's structure and ground state.", "The ground state's two gaps alone don't show whether spin–orbit coupling has inverted the bands.", "Without spin–orbit coupling, the gap in r²SCAN+rVV10 of a compound of Pb, Bi or Po can be far wider than the real one, as it is in PbTe and Bi₂Te₃.", "With spin–orbit coupling a gap in r²SCAN+rVV10 is usually too narrow, unless the bands are inverted, so it needn't be nearer the real one than the gap without."], "caution": "Some of these results are doubtful; see the notes after them.", "values": {"infrared_active_lines": 11, "strongest_line_cm-1": 209, "its_intensity_km_per_mol": 1429, "total_intensity_km_per_mol": 2929, "highest_polar_longitudinal_frequency_cm-1": 257, "lines": [{"frequency_cm-1": 48, "symmetry": "E (⊥ c)", "relative_intensity": 0, "raman_active": true, "kinetic_energy": "Ba 47%, Bi 40%"}, {"frequency_cm-1": 56, "symmetry": "E (⊥ c)", "relative_intensity": 4, "raman_active": true, "kinetic_energy": "Ba 89%"}, {"frequency_cm-1": 61, "symmetry": "B1", "relative_intensity": null, "raman_active": true, "kinetic_energy": "Ba 100%"}, {"frequency_cm-1": 70, "symmetry": "E (⊥ c)", "relative_intensity": 17, "raman_active": true, "kinetic_energy": "Ba 70%, Bi 25%"}, {"frequency_cm-1": 74, "symmetry": "A1 (∥ c)", "relative_intensity": 5, "raman_active": true, "kinetic_energy": "Ba 61%, Bi 30%"}, {"frequency_cm-1": 81, "symmetry": "A1 (∥ c)", "relative_intensity": 4, "raman_active": true, "kinetic_energy": "Ba 53%, Bi 44%"}, {"frequency_cm-1": 82, "symmetry": "E (⊥ c)", "relative_intensity": 18, "raman_active": true, "kinetic_energy": "Sb 68%, Ba 31%"}, {"frequency_cm-1": 108, "symmetry": "E (⊥ c)", "relative_intensity": 9, "raman_active": true, "kinetic_energy": "Ba 95%"}, {"frequency_cm-1": 111, "symmetry": "A1 (∥ c)", "relative_intensity": 2, "raman_active": true, "kinetic_energy": "Ba 76%, Sb 23%"}, {"frequency_cm-1": 114, "symmetry": "A1 (∥ c)", "relative_intensity": 12, "raman_active": true, "kinetic_energy": "Sb 57%, Ba 40%"}, {"frequency_cm-1": 209, "symmetry": "E (⊥ c)", "relative_intensity": 100, "raman_active": true, "kinetic_energy": "O 94%", "motion": "stretches Ba–O"}, {"frequency_cm-1": 229, "symmetry": "A1 (∥ c)", "relative_intensity": 33, "raman_active": true, "kinetic_energy": "O 91%", "motion": "stretches Ba–O"}]}, "structure": {"cell": {"a": 5.237, "c": 18.701}, "sites": [["Ba", "2a", 0, 0, 0], ["Ba", "2a", 0, 0, 0.3462], ["Ba", "4b", 0, 0.5, 0.1625], ["Bi", "2a", 0, 0, 0.8028], ["Sb", "2a", 0, 0, 0.5291], ["O", "2a", 0, 0, 0.1426]], "relaxed_in": "r²SCAN+rVV10", "starting_structure": "a calculated one, made by putting other elements into a structure from the Materials Project or the Crystallography Open Database and relaxing it with the learned potential PET-OMat"}, "ground_state": {"method": "r²SCAN+rVV10", "program": "dft", "energy_above_hull_meV_per_atom": 0, "magnetic_order": "none"}, "notes_on_the_results": {"notes": ["The Born charges, as means over directions and each element's atoms, are 2.55 for Ba, −3.41 for Bi, −3.61 for Sb and −3.21 for O.", "Spin–orbit coupling may invert the bands, and these values, which leave it out, could then be far off."]}, "run_times": {"this_property": ["r²SCAN+rVV10 finite-difference Γ-point phonons with their ground state (7 atoms, 100 k-points): 6.9 min on 4 vCPUs (Intel Xeon Platinum 8259CL).", "r²SCAN DFPT permittivity and Born charges with their ground state (7 atoms, 100 k-points, 600-point k-mesh for the density and further k-points of its own for the field's response): 1.8 min on 4 vCPUs (Intel Xeon 6975P-C).", "Together these used 35 vCPU-minutes."]}}